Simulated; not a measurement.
{"formula": "Bi2TeSe2", "space_group": "Immm", "property": "effective masses", "method": {"name": "r²SCAN+rVV10 without spin–orbit coupling or phonons, as the bare bands' conductivity masses, averaged over each edge's carriers at 300 K", "program": "The DFT code and BoltzTraP2 26.3.1", "known_error": "In our tests on two lead chalcogenides, of whose gaps spin–orbit coupling takes much, masses without it were about four times the measured ones or more."}, "notes": ["A carrier's mass is the harmonic mean over directions.", "The distance to the next band is the least at one k-point, among the states within 0.1 eV of the edge.", "Coordinates of k are in the reciprocal axes of the conventional cell.", "The remaining notes are on the crystal's structure and ground state.", "Without spin–orbit coupling, the gap in r²SCAN+rVV10 of a compound of Pb, Bi or Po can be far wider than the real one, as it is in PbTe and Bi₂Te₃.", "With spin–orbit coupling a gap in r²SCAN+rVV10 is usually too narrow, so it needn't be nearer the real one than the gap without."], "caution": "Some of these results are doubtful; see the notes after them.", "structure": {"cell": {"a": 4.267, "b": 5.841, "c": 13.392}, "sites": [["Bi", "4i", 0, 0, 0.1681], ["Te", "2b", 0, 0.5, 0.5], ["Se", "4j", 0.5, 0, 0.3177]], "relaxed_in": "r²SCAN+rVV10", "starting_structure": "a calculated one from the Alexandria database"}, "values": {"electron_mass_mₑ": 0.11, "electron_masses_by_direction_mₑ": {"along b": 0.046, "along c": 0.45, "along a": 0.46}, "electron_density_of_states_mass_mₑ": 0.59, "effective_density_of_conduction_states_at_300_K_per_cm3": 1.1e+19, "conduction_bottom_at": "zone-boundary point k = (0.5, 0.5, 0)", "distance_to_the_next_conduction_band_eV": 0.15, "hole_mass_mₑ": 0.28, "hole_masses_by_direction_mₑ": {"along b": 0.22, "along c": 0.28, "along a": 0.41}, "hole_density_of_states_mass_mₑ": 0.45, "effective_density_of_valence_states_at_300_K_per_cm3": 7.5e+18, "valence_top_at": "zone-boundary point k = (0.5, 0.5, 0)", "distance_to_the_next_valence_band_eV": 0.79}, "ground_state": {"method": "r²SCAN+rVV10", "program": "dft", "energy_above_hull_meV_per_atom": 110, "magnetic_order": "none"}, "notes_on_the_results": {"notes": ["Spin–orbit coupling, which is left out, takes much of HSE06's gap, so the real masses may be far from these, and even several times lighter.", "With spin–orbit coupling HSE06 leaves little or no gap, so the real crystal may be a semimetal without these band edges.", "The remaining notes are on the crystal's structure and ground state.", "Another structure of this formula, one from the Materials Project in space group R3m, lies 109 meV per atom below the crystal."]}, "run_times": {"this_property": ["r²SCAN+rVV10 single point with band energies (5 atoms, 144 k-points, bands at 65 k-points): 12 s on 4 vCPUs (AMD EPYC).", "r²SCAN+rVV10 single point with band energies, 5 runs (5 atoms, 144 k-points): from 9 s (bands at 320 k-points) to 20 s (bands at 267 k-points) on 16 vCPUs (AMD EPYC), summing to 66 s.", "BoltzTraP2, band interpolation and Boltzmann transport (5 atoms, 4 bands, 820 irreducible k-points): 50 s on 4 vCPUs (AMD EPYC).", "Together these used 22 vCPU-minutes."]}}